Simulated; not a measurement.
{"formula": "NiRh2", "space_group": "P4/nmm", "property": "band gap", "method": {"name": "HSE06, without phonons or spin–orbit coupling", "program": "dft", "known_error": "In our tests HSE06 closed several narrow gaps, of up to 0.3 eV, and an optical one of 0.75 eV. A zero can also be false where the real crystal has a lower symmetry."}, "notes": ["The remaining notes are on the crystal's structure and ground state.", "r²SCAN can give a metal moments that are too large, or that the real one lacks, and can choose the wrong order."], "caution": "Some of these results are doubtful; see the notes after them.", "values": {"band_gap_eV": 0.0}, "structure": {"origin_choice": 2, "cell": {"a": 2.657, "c": 10.873}, "sites": [["Ni", "2c", 0.25, 0.25, 0.0737], ["Rh", "2c", 0.25, 0.25, 0.4121], ["Rh", "2c", 0.25, 0.25, 0.7645]], "relaxed_in": "r²SCAN", "starting_structure": "a calculated one from the Alexandria database"}, "ground_state": {"method": "r²SCAN", "program": "dft", "energy_above_hull_meV_per_atom": 34, "band_gap_eV": 0.0, "magnetic_order": "ferromagnetic", "kind_of_order_is_decided_in_this_method": false}, "notes_on_the_results": {"notes": ["Neither spin has a gap at the Fermi level in HSE06.", "HSE06's result is from a start with a U on the d or f orbitals (but none in the result), which ends 40 meV per atom below the usual start, with no atom moved.", "The moments change markedly in HSE06: one on Rh is 1.26 μB, against 0.01 μB in r²SCAN.", "In a metal a hybrid usually overstates the moments of d electrons, so the larger moment needn't be the right one.", "The remaining notes are on the crystal's structure and ground state.", "The magnetic order is undecided, since the lowest states are too close to rank with confidence."]}, "run_times": {"this_property": ["HSE06 single point with band energies, 2 runs (6 atoms, 200 k-points, bands at 8 k-points, spin-polarised): 21 to 36 s each on 16 vCPUs.", "HSE06 single point (6 atoms, 200 k-points, spin-polarised): 14 s on 16 vCPUs (AMD EPYC).", "Together these used 19 vCPU-minutes."]}}